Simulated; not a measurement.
{"formula": "ZnCr2O6", "space_group": "C2/m", "property": "Bader charges", "method": {"name": "r²SCAN+U (U = 1 eV on Cr), with Bader's analysis of the density", "program": "our DFT code", "known_error": "In our tests on over 100 crystals, our DFT code's and VASP's mean charges of an element differed by 0.01 e in the median, and by about 0.3 e at most, in perchlorates, where our DFT code's match a calculation with all the electrons."}, "notes": ["Sites are numbered by element in the order of the structure's list, and are given only where an element's atoms differ by 0.05 e or more.", "A Bader charge is not an oxidation state: in a salt it's usually smaller, and in an alloy it also counts how the atoms share the space.", "Our own script averages the atoms' charges, and gives any maximum of the density on a bond between two like atoms of a non-metal or metalloid to those atoms.", "The remaining notes are on the crystal's structure and ground state.", "r²SCAN+U can choose the wrong magnetic order, or give one to a crystal that really has none."], "values": {"mean_charges_e": {"Zn": 1.46, "Cr": 2.15, "O": -0.96}, "charges_of_unlike_sites_e": {"O1": -0.82, "O2": -1.07, "O3": -0.99}, "mean_basin_volumes_Å3": {"Zn": 9.3, "Cr": 7.2, "O": 14.4}}, "structure": {"cell": {"a": 9.72, "b": 3.531, "c": 6.616, "beta": 101.97}, "sites": [["Zn", "2a", 0, 0, 0], ["Cr", "4i", 0.2409, 0, 0.679], ["O", "4i", 0.093, 0, 0.7484], ["O", "4i", 0.227, 0, 0.3866], ["O", "4i", 0.3802, 0, 0.8833]], "relaxed_in": "r²SCAN+U (U = 1 eV on Cr)", "starting_structure": "a calculated one from the Alexandria database"}, "ground_state": {"method": "r²SCAN+U", "program": "our DFT code", "energy_above_hull_meV_per_atom": 122, "magnetic_order": "antiferromagnetic"}, "notes_on_the_results": {"notes": ["The remaining notes are on the crystal's structure and ground state.", "In our tests on oxides of tetravalent or pentavalent Cr, so narrow a gap in r²SCAN with a U was typically a quarter of HSE06's. So it may be several times too narrow, though the only one that we could set against measurement was too wide."]}, "run_times": {"this_property": ["Our DFT code, r²SCAN+U single point with Bader charges (18 atoms, 192 k-points, spin-polarised): 24 s on 16 vCPUs (AMD EPYC)."]}}